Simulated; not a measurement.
{"formula": "Ca3Co2O6", "space_group": "C2/c", "property": "electronic permittivity and Born charges", "method": {"name": "HSE06 perturbation theory, with the ions held, on the structure from r²SCAN+U (U = 2.3 eV on Co), in its magnetic order", "program": "dft", "known_error": "In our tests of HSE06 on 15 magnetic insulators, beside four in which it gave no value or didn't finish, the electronic permittivity was typically 6% from the measured one, and no crystal's mean error was much over 10%, except in two compounds of Eu, whose values were 20 and 51% too high."}, "notes": ["The indices and the reflectance, at normal incidence, hold well below the gap and above the vibrations, and the polarisability is by Clausius and Mossotti's relation. A single permittivity is a mean over directions, and the single index and the reflectance follow from the mean electronic permittivity. The principal indices are listed lowest first, and the birefringence is their spread.", "Tensors have x along a and y in the plane of a and b, and a Born tensor is that of the atom at its site's listed position, with a row for each direction of the field. An element's sites are numbered in the structure's order.", "The structure's stability wasn't tested in HSE06.", "The remaining notes are on the crystal's structure and ground state.", "In our tests on oxides, the gap in r²SCAN with a U missed measured ones by 0.5 eV on average, and was about as often too wide as too narrow.", "r²SCAN+U can choose the wrong magnetic order, or give one to a crystal that really has none.", "With a U, an order of the d orbitals can distort a crystal far more than it really does."], "caution": "Some of these results are doubtful; see the notes after them.", "values": {"electronic_permittivity": 4.7, "refractive_index": 2.17, "principal_refractive_indices": [2.037, 2.038, 2.407], "birefringence": 0.37, "reflectance_below_the_gap": 0.136, "electronic_polarisability_Å3_per_formula_unit": 16.2, "electronic_permittivity_tensor": [[5.25, 0, 0.77], [0, 4.15, 0], [0.77, 0, 4.7]], "born_charges_e": [{"site": "Ca1", "mean": 2.65, "tensor": [[2.81, 0, -0.26], [0, 2.64, 0], [-0.55, 0, 2.49]]}, {"site": "Ca2", "mean": 2.59, "tensor": [[2.33, -0.03, -0.22], [0.25, 2.81, 0.32], [-0.06, 0.21, 2.65]]}, {"site": "Co1", "mean": 1.63, "tensor": [[1.86, -0.07, 0.58], [-0.06, 1.32, 0.11], [0.27, 0.17, 1.71]]}, {"site": "Co2", "mean": 3.3, "tensor": [[4.39, 0, 1.43], [0, 2.16, 0], [1.61, 0, 3.35]]}, {"site": "O1", "mean": -2.11, "tensor": [[-2.45, 0.36, -0.04], [0.26, -1.85, -0.26], [-0.08, -0.33, -2.02]]}, {"site": "O2", "mean": -2.14, "tensor": [[-2.04, -0.21, -0.45], [-0.04, -2.4, 0.16], [-0.55, 0.06, -1.97]]}, {"site": "O3", "mean": -2.14, "tensor": [[-2.37, -0.11, -0.18], [-0.32, -1.62, 0.29], [0.03, 0.31, -2.43]]}]}, "structure": {"cell": {"a": 8.659, "b": 9.025, "c": 6.297, "beta": 93.5}, "sites": [["Ca", "4e", 0, 0.1214, 0.25], ["Ca", "8f", 0.1809, 0.4363, 0.3822], ["Co", "4c", 0.25, 0.25, 0], ["Co", "4e", 0, 0.7567, 0.25], ["O", "8f", 0.0617, 0.3507, 0.0436], ["O", "8f", 0.1235, 0.085, 0.9117], ["O", "8f", 0.219, 0.3132, 0.7107]], "relaxed_in": "r²SCAN+U (U = 2.3 eV on Co)", "starting_structure": "a calculated one from the Materials Project"}, "ground_state": {"method": "r²SCAN+U", "program": "dft", "energy_above_hull_meV_per_atom": 30, "magnetic_order": "antiferromagnetic", "kind_of_order_is_decided_in_this_method": false}, "notes_on_the_results": {"notes": ["Where the gap without exact exchange is narrow or closed, as it is here, HSE06's electronic permittivity can be far off.", "The remaining notes are on the crystal's structure and ground state.", "The crystal's relaxation began in space group R-3c with 22 atoms in the primitive cell, and didn't keep that symmetry."]}, "run_times": {"this_property": ["HSE06 single point (44 atoms, 12 k-points, spin-polarised): 18 min on 16 vCPUs (AMD EPYC).", "HSE06 DFPT permittivity and Born charges with their ground state (44 atoms, 12 k-points, further k-points of its own for the field's response, spin-polarised): 13 min on 32 vCPUs (AMD EPYC).", "Together these used 12 vCPU-hours."]}}